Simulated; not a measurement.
{"formula": "KNaCo2Cl6", "space_group": "C2/c", "property": "a calculation that gave no result", "of": {"calculation": "magnetocrystalline anisotropy", "settings": {"functional": "r2SCAN", "self-consistent": false}}, "method": {"name": "magnetocrystalline anisotropy, for the crystal as relaxed in r²SCAN+U+rVV10 (U = 2.3 eV on Co)", "program": "dft"}, "notes": ["The remaining notes are on the crystal's structure and ground state.", "In our tests on five chlorides and bromides, the gap in r²SCAN with a U was up to 1.5 eV too narrow.", "r²SCAN+U+rVV10 can choose the wrong magnetic order, or give one to a crystal that really has none."], "caution": "The crystal's structure or ground state is in some doubt; see the notes after the results.", "structure": {"cell": {"a": 13.685, "b": 12.978, "c": 6.497, "beta": 108.2}, "sites": [["K", "4e", 0, 0.1011, 0.25], ["Na", "4e", 0, 0.7255, 0.25], ["Co", "8f", 0.2056, 0.4213, 0.1093], ["Cl", "8f", 0.1165, 0.2872, 0.1711], ["Cl", "8f", 0.1234, 0.0983, 0.7333], ["Cl", "8f", 0.1577, 0.4256, 0.7329]], "relaxed_in": "r²SCAN+U+rVV10 (U = 2.3 eV on Co)", "starting_structure": "a calculated one from the Alexandria database"}, "ground_state": {"method": "r²SCAN+U+rVV10", "program": "dft", "energy_above_hull_meV_per_atom": 82, "magnetic_order": "antiferromagnetic"}, "notes_on_the_results": {"notes": ["The anisotropy is not settled, since the spins' response to spin–orbit coupling comes out unstable. An unstable response may be the method's fault, or the calculated collinear order may be no minimum.", "The remaining notes are on the crystal's structure and ground state.", "The crystal's relaxation moved far from the starting structure."]}, "run_times": {"this_calculation": ["r²SCAN single point with force-theorem magnetic anisotropy, stopped by an error, 3 runs (20 atoms, 24 k-points, spin-polarised): 88 s to 2.0 min each on 16 vCPUs, summing to 5.2 min."]}}